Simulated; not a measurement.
{"material": "AlN with Ca on 16.7% of the cation sites and Zr on 16.7% of the cation sites, stress-free", "series": ["AlN with 8 X on cation sites and 8 Zr on cation sites, in a cell of 48 formula units, stress-free: the element X changes", "AlN with 8 Ca on cation sites and 8 X on cation sites, in a cell of 48 formula units, stress-free: the element X changes", "AlN with n Ca on cation sites and n Zr on cation sites, in a cell of 48 formula units, stress-free: the number n changes"], "method": "Plane-wave PAW DFT in our DFT code, with static nuclei, in a neutral periodic cell of 48 formula units, Al32Ca8Zr8N48. Structures were searched with the learned potential PET-MAD, which also proposed the steps, and relaxed on r²SCAN+rVV10's forces at the k-point (¼, ¼, ¼). Values in r²SCAN, PBEsol and LDA are each relaxed again in that functional, on its own lattice, and HSE06's are single points on the r²SCAN+rVV10 structures. Energies, gaps and charges are taken on four k-points that include Γ, after a search for lower electronic states, which also tries spin in the main method, and in the others if the gap is narrow. A gap is between the last filled and the first empty level there, a defect's included. The smooth cutoff is centred at 570 eV, or 510 eV in HSE06. The cell's size and c/a are free, and it keeps its hexagonal or cubic shape. The cations are in one fixed quasi-random arrangement. Coordinations are Hoppe's effective ones, with their weighted bond lengths. The layered structure is the wurtzite's own cell, relaxed with each column's mean buckling held at zero, so it needn't be a minimum. Rock salt and zinc blende have a quasi-random arrangement of their own. Two cells' levels are lined up by the mean electrostatic potential at their N atoms. There is no vibrational, surface or interface energy.", "known_errors": ["The checks against measurements give mean differences, for r²SCAN+rVV10 unless another method is named. Our marks were set beforehand. A value's is in brackets, and changes between compositions or stresses have to be within 50% of their size, with 80% going the right way.", "The lattice constant a, against AlScN and GaScN films: 0.8% off on 13 values (mark 1%); the changes are 31% off; 9 of 9 go the right way. This met our marks.", "The ratio c/a, against AlScN, AlBN, GaScN and ZnMgO films: 0.9% off on 20 values (mark 1.5%); the changes are 33% off; 12 of 12 go the right way. This met our marks.", "The HSE06 gap, against AlScN, AlBN, AlYN and ZnMgO films: 12% off on 13 values (mark 10%); the changes are 39% off; 7 of 8 go the right way. This missed our marks.", "The dopant's share past which rock salt is lower than wurtzite, against where it first appears in films: 33% off on 4 values (mark 25%). This missed our marks. It's 49% against 35 to 40% in AlScN, 37% against 58% in ZnMgO, and 19% against 30% in AlCrN.", "Other dopants weren't checked, nor the effects of vacancies or strain.", "VASP's r²SCAN+rVV10 differs by 1% on 7 energies (of 339 meV per formula unit on average).", "In undoped crystals, on 33 energies (of 350 meV per formula unit on average), the differences from the RPA are 3% for r²SCAN+rVV10, 5% for r²SCAN, 9% for PBEsol, 6% for LDA and 4% for HSE06.", "A doped cell's stress-free phases are searched twice, the second time harder. So a lower form may remain.", "Another quasi-random arrangement of the dopants changed 36 energies between phases by 5% on average, and 27 meV per formula unit at most."], "energy_over_the_wurtzite_phase_meV_per_formula_unit": {"layered hexagonal (held flat)": {"r²SCAN+rVV10": 162.5, "r²SCAN": 173.3, "PBEsol": 120.6, "LDA": 113.4, "HSE06": 160.9, "methods_agree_on_the_sign": "yes"}, "rock salt": {"r²SCAN+rVV10": 224.1, "r²SCAN": 261.7, "PBEsol": 148.3, "LDA": 130.1, "HSE06": 234.1, "methods_agree_on_the_sign": "yes"}, "zinc blende": {"r²SCAN+rVV10": 75.0, "r²SCAN": 74.7, "PBEsol": 71.2, "LDA": 73.6, "HSE06": 78.2, "methods_agree_on_the_sign": "yes"}}, "lowest_of_these": {"r²SCAN+rVV10": "wurtzite", "r²SCAN": "wurtzite", "PBEsol": "wurtzite", "LDA": "wurtzite", "HSE06": "wurtzite"}, "changes": {"from": "AlN, stress-free", "the layered hexagonal (held flat) phase's energy over the wurtzite phase's, in meV per formula unit": {"r²SCAN+rVV10": -54.9, "r²SCAN": -54.1, "PBEsol": -64.1, "LDA": -67.8, "HSE06": -55.0, "methods_agree_on_the_sign": "yes"}, "the rock salt phase's energy over the wurtzite phase's, in meV per formula unit": {"r²SCAN+rVV10": -76.8, "r²SCAN": -80.5, "PBEsol": -60.4, "LDA": -63.9, "HSE06": -56.3, "methods_agree_on_the_sign": "yes"}, "the zinc blende phase's energy over the wurtzite phase's, in meV per formula unit": {"r²SCAN+rVV10": 27.1, "r²SCAN": 26.4, "PBEsol": 26.7, "LDA": 28.5, "HSE06": 25.9, "methods_agree_on_the_sign": "yes"}, "the wurtzite phase's gap, in eV": {"r²SCAN+rVV10": -2.98, "r²SCAN": -2.97, "PBEsol": -2.53, "LDA": -2.89, "HSE06": -2.96, "methods_agree_on_the_sign": "yes"}, "the wurtzite phase's last filled and first empty levels, in eV": {"HSE06": [1.14, -1.83]}}, "phases": {"wurtzite": {"search": "PET-MAD relaxed 51 starts, of which 50 kept this phase, and r²SCAN+rVV10 refined 2.", "r²SCAN+rVV10": {"a_A": 3.306, "c_A": 5.147, "c_over_a": 1.557, "mean_u": 0.3902, "least_and_most_buckling_of_a_column_A": [0.2, 0.75], "volume_per_cation_site_A3": 24.35, "by_element": {"Al": {"coordination": 3.9, "bond_A": 1.911, "bader_charge_e": 2.48}, "Ca": {"coordination": 4.0, "bond_A": 2.281, "bader_charge_e": 1.43}, "Zr": {"coordination": 4.0, "bond_A": 2.067, "bader_charge_e": 2.27}, "N": {"coordination": 3.5, "bond_A": 1.948, "bader_charge_e": -2.27}}}, "r²SCAN": {"a_A": 3.31, "c_A": 5.161}, "PBEsol": {"a_A": 3.31, "c_A": 5.137}, "LDA": {"a_A": 3.285, "c_A": 5.086}, "gap_eV": {"r²SCAN+rVV10": 1.91, "r²SCAN": 1.93, "PBEsol": 1.58, "LDA": 1.53, "HSE06": 2.67}}, "layered hexagonal (held flat)": {"r²SCAN+rVV10": {"a_A": 3.48, "c_A": 4.419, "c_over_a": 1.27, "mean_u": 0.5, "least_and_most_buckling_of_a_column_A": [0.0, 0.0], "volume_per_cation_site_A3": 23.17, "by_element": {"Al": {"coordination": 4.2, "bond_A": 1.972, "bader_charge_e": 2.5}, "Ca": {"coordination": 4.8, "bond_A": 2.266, "bader_charge_e": 1.4}, "Zr": {"coordination": 4.6, "bond_A": 2.114, "bader_charge_e": 2.3}, "N": {"coordination": 4.1, "bond_A": 2.017, "bader_charge_e": -2.28}}}, "r²SCAN": {"a_A": 3.485, "c_A": 4.429}, "PBEsol": {"a_A": 3.488, "c_A": 4.398}, "LDA": {"a_A": 3.461, "c_A": 4.357}, "gap_eV": {"r²SCAN+rVV10": 1.02, "r²SCAN": 1.05, "PBEsol": 0.7, "LDA": 0.64, "HSE06": 1.73}, "last_filled_and_first_empty_levels'_shifts_from_the_wurtzite_phase_eV": {"HSE06": [0.38, -0.55]}}, "rock salt": {"search": "PET-MAD relaxed 51 starts, of which 51 kept this phase, and r²SCAN+rVV10 refined 2.", "r²SCAN+rVV10": {"a_A": 4.351, "volume_per_cation_site_A3": 20.59, "by_element": {"Al": {"coordination": 4.9, "bond_A": 2.02, "bader_charge_e": 2.5}, "Zr": {"coordination": 5.7, "bond_A": 2.192, "bader_charge_e": 2.35}, "Ca": {"coordination": 5.7, "bond_A": 2.331, "bader_charge_e": 1.41}, "N": {"coordination": 4.7, "bond_A": 2.072, "bader_charge_e": -2.29}}}, "r²SCAN": {"a_A": 4.372}, "PBEsol": {"a_A": 4.323}, "LDA": {"a_A": 4.286}, "gap_eV": {"r²SCAN+rVV10": 1.83, "r²SCAN": 1.91, "PBEsol": 1.34, "LDA": 1.27, "HSE06": 2.58}, "last_filled_and_first_empty_levels'_shifts_from_the_wurtzite_phase_eV": {"HSE06": [0.05, -0.05]}}, "zinc blende": {"search": "PET-MAD relaxed 51 starts, of which 51 kept this phase, and r²SCAN+rVV10 refined 2.", "r²SCAN+rVV10": {"a_A": 4.605, "volume_per_cation_site_A3": 24.41, "by_element": {"Al": {"coordination": 3.9, "bond_A": 1.912, "bader_charge_e": 2.48}, "Zr": {"coordination": 4.0, "bond_A": 2.07, "bader_charge_e": 2.25}, "Ca": {"coordination": 4.0, "bond_A": 2.286, "bader_charge_e": 1.43}, "N": {"coordination": 3.5, "bond_A": 1.95, "bader_charge_e": -2.27}}}, "r²SCAN": {"a_A": 4.612}, "PBEsol": {"a_A": 4.607}, "LDA": {"a_A": 4.568}, "gap_eV": {"r²SCAN+rVV10": 2.07, "r²SCAN": 2.1, "PBEsol": 1.73, "LDA": 1.7, "HSE06": 2.81}, "last_filled_and_first_empty_levels'_shifts_from_the_wurtzite_phase_eV": {"HSE06": [-0.28, -0.14]}}}, "r²SCAN+rVV10_structure_of_the_wurtzite_phase": {"cell_A": [[9.917, 0.0, 0.0], [0.0, 11.451, 0.0], [0.0, 0.0, 10.293]], "fractional_positions": {"Al": "0.9980 0.0125 0.9971; 0.1666 0.2415 0.0025; 0.0013 0.1559 0.2485; 0.9934 0.0090 0.5038; 0.1513 0.2581 0.5033; 0.9952 0.1718 0.7491; 0.1585 0.4136 0.7443; 0.9872 0.6737 0.2646; 0.1591 0.9308 0.2587; 0.9887 0.4979 0.5174; 0.9876 0.6699 0.7426; 0.1573 0.9199 0.7498; 0.3286 0.1654 0.2620; 0.5084 0.4058 0.2608; 0.5115 0.2497 0.4975; 0.3360 0.4961 0.0175; 0.5053 0.7383 0.9977; 0.5141 0.9238 0.2645; 0.5204 0.7523 0.5040; 0.5124 0.9015 0.7442; 0.8342 0.2440 0.9906; 0.6717 0.1567 0.2608; 0.6762 0.9972 0.5041; 0.8337 0.2443 0.5059; 0.6726 0.1645 0.7390; 0.8300 0.4110 0.7454; 0.6574 0.4934 0.9977; 0.8365 0.9243 0.2633; 0.6785 0.4997 0.5082; 0.8283 0.7562 0.5115; 0.6742 0.6639 0.7474; 0.8421 0.9280 0.7450", "Ca": "0.1607 0.4052 0.2388; 0.3443 0.9914 0.9941; 0.3432 0.0029 0.4905; 0.3278 0.1586 0.7303; 0.5068 0.4156 0.7452; 0.3386 0.6845 0.7587; 0.6686 0.0024 0.9903; 0.8155 0.7657 0.9822", "Zr": "0.9931 0.4976 0.9803; 0.1486 0.7588 0.0080; 0.1561 0.7565 0.4973; 0.5021 0.2521 0.0064; 0.3403 0.6738 0.2366; 0.3293 0.4907 0.4934; 0.8328 0.4066 0.2503; 0.6757 0.6670 0.2489", "N": "0.9964 0.9990 0.1903; 0.1638 0.2168 0.1843; 0.9943 0.1690 0.4367; 0.1404 0.4212 0.4563; 0.0046 0.0123 0.6863; 0.1349 0.2633 0.6850; 0.0015 0.1758 0.9386; 0.1768 0.4120 0.9574; 0.9764 0.5237 0.1828; 0.1486 0.7585 0.2172; 0.9801 0.6579 0.4506; 0.1365 0.9219 0.4373; 0.9938 0.5008 0.7093; 0.1333 0.7613 0.6918; 0.0019 0.6639 0.9242; 0.1440 0.9198 0.9370; 0.3388 0.9963 0.2350; 0.5061 0.2429 0.2143; 0.3267 0.2082 0.4429; 0.5248 0.4150 0.4461; 0.3347 0.9559 0.7099; 0.5241 0.2349 0.6722; 0.3299 0.1835 0.9495; 0.4921 0.4248 0.9685; 0.3586 0.4973 0.2106; 0.5134 0.7654 0.1872; 0.3478 0.6762 0.4453; 0.5360 0.9020 0.4411; 0.3066 0.4955 0.6839; 0.5344 0.7480 0.6780; 0.3292 0.6623 0.9997; 0.5142 0.8769 0.9221; 0.6735 0.0005 0.2150; 0.8353 0.2347 0.1828; 0.6760 0.1639 0.4431; 0.8351 0.4117 0.4519; 0.6741 0.9998 0.6911; 0.8347 0.2500 0.6898; 0.6742 0.1883 0.9223; 0.8158 0.4079 0.9398; 0.6609 0.4878 0.1887; 0.8411 0.7636 0.2124; 0.6764 0.6611 0.4470; 0.8395 0.9181 0.4521; 0.6983 0.5113 0.6844; 0.8324 0.7561 0.6987; 0.6429 0.6420 0.9349; 0.8597 0.9412 0.9198"}}, "run_times": ["one phase's search with PET-MAD, and its r²SCAN+rVV10 relaxations in our DFT code, 6 runs (96 atoms): 93 to 240 s each on 8 vCPUs (AMD EPYC).", "one route's r²SCAN+rVV10 relaxations and elastic bands in our DFT code, with starts and steps from PET-MAD (96 atoms): 640 s on 8 vCPUs (AMD EPYC).", "r²SCAN+rVV10 single points in our DFT code, with a search for lower electronic states and Bader charges (96 atoms): 250 s on 16 vCPUs (AMD EPYC).", "the phases, bands and saddle relaxed again in r²SCAN, in our DFT code, with steps from PET-MAD (96 atoms): 462 s on 8 vCPUs (Intel Xeon).", "r²SCAN single points in our DFT code, with a search for lower electronic states (96 atoms): 257 s on 16 vCPUs (AMD EPYC).", "the phases, bands and saddle relaxed again in PBEsol, in our DFT code, with steps from PET-MAD (96 atoms): 435 s on 8 vCPUs (AMD EPYC).", "PBEsol single points in our DFT code, with a search for lower electronic states (96 atoms): 253 s on 16 vCPUs (Intel Xeon).", "the phases, bands and saddle relaxed again in LDA, in our DFT code, with steps from PET-MAD (96 atoms): 420 s on 8 vCPUs (AMD EPYC).", "LDA single points in our DFT code, with a search for lower electronic states (96 atoms): 371 s on 16 vCPUs (Intel Xeon).", "HSE06 single points in our DFT code, with a search for lower electronic states (96 atoms): 63 s on one H200."]}